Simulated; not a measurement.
{"formula": "KAuS5", "space_group": "Ibam", "property": "surface energy and band edges", "of": {"face": "(0 1 0)", "termination": "S, with 2 S at 0.20 Å and AuS2 at 2.18 Å beneath it as cut"}, "method": {"name": "r²SCAN on a slab, with HSE06 for the band edges that are marked so", "program": "dft", "known_error": "In our tests on ten faces, ionisation energies were on average 0.4 eV off in HSE06 and 0.8 in r²SCAN, and up to 1.1 and 1.7 too low (MgO), and seven faces' affinities 0.3 and 0.4 eV off on average, and up to 0.9 and 1.2; the surface energy is untested."}, "notes": ["The band edges are the crystal's own, and leave out the face's states in the gap.", "The cut isn't flat, but goes round some atoms.", "The cut breaks 12.1 K–S (3.45 to 3.56 Å) bonds per nm², for the two new faces together.", "The slab is bare and stoichiometric. A learned potential (PET-OMat) chose its cut and starting positions, from which r²SCAN relaxed it, with its middle held. A reconstruction may have been missed.", "The values leave out spin–orbit coupling.", "The remaining notes are on the crystal's structure and ground state.", "The gap in r²SCAN is typically 20 to 30% too narrow, by our tests."], "caution": "Some of these results are doubtful; see the notes after them.", "structure": {"cell": {"a": 8.463, "b": 10.869, "c": 15.601}, "sites": [["K", "4a", 0, 0, 0.25], ["K", "4d", 0.5, 0, 0], ["Au", "8g", 0, 0.3633, 0.25], ["S", "8j", 0.0669, 0.161, 0], ["S", "16k", 0.2006, 0.3608, 0.1493], ["S", "16k", 0.2086, 0.1795, 0.1072]], "relaxed_in": "r²SCAN", "starting_structure": "a measured one from the Crystallography Open Database", "slab": {"atoms": 84, "thickness_A": 16.3, "surface_cell": {"a": 8.46, "b": 15.6, "gamma": 90.0}}}, "values": {"surface_energy_J_per_m2": 0.15, "ionisation_energy_eV": 6.11, "electron_affinity_eV": 4.14, "ionisation_energy_hse06_eV": 6.49, "electron_affinity_hse06_eV": 3.87, "gap_at_face_eV": 1.84, "filled_surface_states_above_valence_top_eV": 0.13, "tensile_surface_stress_averaged_over_directions_N_per_m": 0.1, "outer_atoms_move_out_from_slab_middle_A": {"S": -0.04}}, "ground_state": {"method": "r²SCAN", "program": "dft", "energy_above_hull_meV_per_atom": 0, "magnetic_order": "none"}, "notes_on_the_results": {"notes": ["The face is weakly bound and r²SCAN lacks long-range dispersion forces, so its surface energy may be too low.", "Another cut of this face gives 0.22 J/m²."]}, "run_times": {"this_property": ["The learned potential PET-OMat, first guess at the structure, which DFT may not use (28 atoms): 10 s on 4 vCPUs (Intel Xeon).", "The learned potential PET-OMat, screening and relaxations of candidate slabs, 3 runs (at most 128 atoms): from 89 s (1 face) to 14 min (15 faces) on 16 vCPUs, summing to 18 min.", "r²SCAN relaxation in a fixed cell, 8 runs (4 k-points, cell with vacuum): from 24 s (56 atoms, 5 steps) to 1.8 min (84 atoms, 7 steps) on 16 vCPUs (AMD EPYC), summing to 7.5 min.", "r²SCAN single point, 11 runs (cell with vacuum): from 17 s (56 atoms, 2 k-points) to 56 s (140 atoms, 4 k-points) on 16 vCPUs (AMD EPYC), summing to 5.5 min.", "r²SCAN single point, 4 runs: from 18 s (28 atoms, 16 k-points) to 43 s (56 atoms, 2 k-points, cell with vacuum) on 4 vCPUs (AMD EPYC), summing to 1.8 min.", "r²SCAN single point with band energies, 4 runs (cell with vacuum): from 92 s (84 atoms, 6 k-points, bands at 14 k-points) to 2.7 min (84 atoms, 6 k-points, bands at 17 k-points) on 16 vCPUs (AMD EPYC), summing to 8.6 min.", "r²SCAN single point with band energies, 2 runs (28 atoms, 16 k-points, bands at 1 k-point): 16 s each on 4 vCPUs (AMD EPYC).", "HSE06 single point (28 atoms, 16 k-points): 23 s on 32 vCPUs (AMD EPYC).", "HSE06 single point, 4 runs (cell with vacuum): from 63 s (56 atoms, 2 k-points) to 1.9 min (56 atoms, 4 k-points) on 16 vCPUs (AMD EPYC), summing to 5.9 min.", "Together these used 13 vCPU-hours.", "These runs were for 4 cuts of its faces together."]}}